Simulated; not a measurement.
{"formula": "CsTl2SeF", "space_group": "P2_1/m", "property": "refractive index and optical absorption", "method": {"name": "r²SCAN+rVV10 by independent particles, moved to HSE06's gap, without excitons, local fields, phonons or spin–orbit coupling", "program": "dft", "known_error": "In our tests on 54 crystals with direct gaps over 1.2 eV, it missed the refractive index measured below the gap by 3% on average, while Abbe numbers were about a quarter too high, and absorption near the edge was often only half the measured."}, "notes": ["If p, d or f levels of Tl form a band edge, spin–orbit coupling mixes them, which can shrink the spread between polarisations.", "The onsets share the error of HSE06's gap. In our tests on 150 semiconductors to which it gave 1 to 4 eV, HSE06 missed the measured gap by 0.3 eV on average, and was up to about 1 eV too narrow in ionic ones.", "In our tests on five halides of Tl or Pb, HSE06's gap with the coupling was 0.4 to 1.0 eV narrower than the measured one.", "Coordinates of k are in the reciprocal axes of the conventional cell.", "The remaining notes are on the crystal's structure and ground state.", "Without spin–orbit coupling, the gap in r²SCAN+rVV10 of a halide of Tl or Pb is typically about 10% too narrow.", "With spin–orbit coupling a gap in r²SCAN+rVV10 is usually too narrow, so it needn't be nearer the real one than the gap without."], "caution": "Some of these results are doubtful; see the notes after them.", "structure": {"cell": {"a": 7.686, "b": 4.499, "c": 9.057, "beta": 98.39}, "sites": [["Cs", "2e", 0.2327, 0.25, 0.4622], ["Tl", "2e", 0.1219, 0.25, 0.8909], ["Tl", "2e", 0.6261, 0.25, 0.8628], ["Se", "2e", 0.6388, 0.25, 0.2011], ["F", "2e", 0.9659, 0.25, 0.6488]], "relaxed_in": "r²SCAN+rVV10", "starting_structure": "a calculated one from the Alexandria database"}, "values": {"refractive_index_at_long_wavelengths": 2.67, "electronic_permittivity": 7.14, "refractive_index_at_589_nm": 3.17, "refractive_index_at_589_nm_by_polarisation": {"perpendicular to the ab plane": 2.55, "along a": 3.19, "along b": 3.69}, "birefringence_at_long_wavelengths": 0.522, "birefringence_at_589_nm": 1.141, "abbe_number": null, "onset_of_direct_absorption_at_1_per_μm_eV": 1.5, "onset_above_band_gap_eV": 0.03, "onset_of_direct_absorption_at_10_per_μm_eV": 2.35, "direct_absorption_at_589_nm_per_μm": 3.8, "efficiency_of_an_ideal_solar_cell_0.5_μm_thick_by_direct_absorption_percent": 30.7}, "ground_state": {"method": "r²SCAN+rVV10", "program": "dft", "energy_above_hull_meV_per_atom": 55, "magnetic_order": "none"}, "notes_on_the_results": {"notes": ["Every transition is moved up by 0.20 eV, which makes the least direct gap 1.47 eV, as in HSE06. That is also its band gap.", "The transition across r²SCAN+rVV10's least direct gap, at a point near k = (0.17, 0, −0.31), is allowed: its Kane energy 2|p|²/m is 1.31 eV, as a mean over polarisations.", "Some polarisation reaches 1 per μm at 1.47 eV, and at 2.27 eV all of them do, a spread of 0.79 eV. The first polarisation lies at 7° from a and the last nearly perpendicular to the ab plane, 86° apart.", "Up to 8 eV, the mean ε₂, smoothed by 0.1 eV, has a peak of 9.0 at 3.3 eV.", "Light of 589 nm lies above the direct gap, so the index there is the real part of a complex one, which we haven't tested and which can change fast with the wavelength. The mean index rises by 0.4114 from 656 to 486 nm, for an Abbe number of 5.3, which doesn't count, since the crystal absorbs at or near those wavelengths.", "Sunlight (AM1.5G) offers 29.9 mA/cm² above the band gap of 1.47 eV, of which a film 500 nm thick on a mirror, with no reflection at its front, absorbs 28.3. With only the radiative loss of a perfect absorber with that gap, a film's efficiency would be 30.7%.", "Spin–orbit coupling, which is left out, narrows the least direct gap by 0.14 eV, and may move the onsets by as much.", "The remaining notes are on the crystal's structure and ground state.", "The crystal's strongest bonds, judged by their lengths, formed layers before its relaxation, and now form a three-dimensional network."]}, "run_times": {"this_property": ["HSE06 single point with band energies (10 atoms, 48 k-points, bands at 8 k-points): 15 s on 16 vCPUs (AMD EPYC).", "r²SCAN+rVV10 single point with independent-particle optics (10 atoms, 60 k-points, 30-point k-mesh for the optics, 113 bands, k·p interpolation between the k-points): 93 s on 4 vCPUs (Intel Xeon).", "r²SCAN+rVV10 single point with independent-particle optics (10 atoms, 60 k-points, 1 k-point for the optics, 17 empty bands): 35 s on 4 vCPUs (Intel Xeon).", "Together these used 13 vCPU-minutes."]}}